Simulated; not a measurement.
{"formula": "CsHgBr", "space_group": "Fmmm", "property": "refractive index and optical absorption", "method": {"name": "r²SCAN+rVV10 by independent particles, moved to HSE06's gap, without excitons, local fields, phonons or spin–orbit coupling", "program": "dft", "known_error": "In our tests on 54 crystals with direct gaps over 1.2 eV, it missed the refractive index measured below the gap by 3% on average, while Abbe numbers were about a quarter too high, and absorption near the edge was often only half the measured."}, "notes": ["If p, d or f levels of Hg form a band edge, spin–orbit coupling mixes them, which can brighten a weak or forbidden transition, though not one that parity forbids, and can shrink the spread between polarisations.", "The onsets share the error of HSE06's gap. In our tests on 150 semiconductors to which it gave 1 to 4 eV, HSE06 missed the measured gap by 0.3 eV on average, and was up to about 1 eV too narrow in ionic ones.", "Coordinates of k are in the reciprocal axes of the conventional cell."], "caution": "Some of these results are doubtful; see the notes after them.", "structure": {"cell": {"a": 7.02, "b": 7.131, "c": 20.256}, "sites": [["Cs", "8i", 0, 0, 0.1608], ["Hg", "8h", 0, 0.2786, 0], ["Br", "8i", 0, 0, 0.3377]], "relaxed_in": "r²SCAN+rVV10", "starting_structure": "a calculated one from the Alexandria database"}, "values": {"refractive_index_at_long_wavelengths": 2.02, "electronic_permittivity": 4.09, "refractive_index_at_589_nm": 2.22, "refractive_index_at_589_nm_by_polarisation": {"along a": 2.4, "along b": 2.23, "along c": 2.02}, "birefringence_at_long_wavelengths": 0.149, "birefringence_at_589_nm": 0.384, "abbe_number": null, "onset_of_direct_absorption_at_1_per_μm_eV": 2.38, "onset_above_band_gap_eV": 1.24, "onset_of_direct_absorption_at_10_per_μm_eV": 3.0, "direct_absorption_at_589_nm_per_μm": 0, "efficiency_of_an_ideal_solar_cell_0.5_μm_thick_by_direct_absorption_percent": 5.7}, "ground_state": {"method": "r²SCAN+rVV10", "program": "dft", "energy_above_hull_meV_per_atom": 155, "magnetic_order": "none"}, "notes_on_the_results": {"notes": ["Every transition is moved up by 0.13 eV, which makes the least direct gap 2.33 eV, as in HSE06. The band gap in HSE06 is 1.14 eV, and without phonons nothing is absorbed between the two.", "The transition across r²SCAN+rVV10's least direct gap, at the zone-boundary point k = (0, 0, 1), is forbidden or nearly so: its Kane energy 2|p|²/m is under 0.01 eV. The first transition at that point whose mean Kane energy is 1 eV or more lies 0.64 eV higher.", "Some polarisation reaches 1 per μm at 2.36 eV, and at 3.05 eV all of them do, a spread of 0.69 eV. By axis, it is first reached at 2.36 eV along a, 2.94 eV along b and 3.05 eV along c.", "Up to 9 eV, the mean ε₂, smoothed by 0.1 eV, has 5 peaks, of which the lowest in energy and the most prominent are 2.9 at 3.2 eV, 3.9 at 3.6 eV, 3.6 at 5.4 eV and 3.2 at 8.8 eV.", "The mean index rises by 0.2386 from 656 to 486 nm, for an Abbe number of 5.1, which doesn't count, since the crystal absorbs at or near those wavelengths.", "Sunlight (AM1.5G) offers 43.1 mA/cm² above the band gap of 1.14 eV, of which a film 500 nm thick on a mirror, with no reflection at its front, absorbs 7.8 by direct transitions. With only the radiative loss of a perfect absorber with that gap, a film's efficiency would be 5.7%. With so indirect a gap a real film also absorbs with a phonon's help, as silicon does, and could be far more efficient.", "Spin–orbit coupling, which is left out, narrows the least direct gap by 0.05 eV, and may move the onsets by as much.", "The remaining notes are on the crystal's structure and ground state.", "The crystal's relaxation began in space group C2/m with 6 atoms in the primitive cell, and ended within 0.03 Å of the higher symmetry of space group Fmmm.", "At its size, the gap in r²SCAN+rVV10 is typically 20 to 40% too narrow, by our tests, and can be under half the real one."]}, "run_times": {"this_property": ["HSE06 single point with band energies (6 atoms, 75 k-points, bands at 3 k-points): 36 s on 16 vCPUs (Intel Xeon).", "r²SCAN+rVV10 single point with independent-particle optics (6 atoms, 75 k-points, 79 bands, k·p interpolation between the k-points): 37 s on 4 vCPUs (Intel Xeon).", "r²SCAN+rVV10 single point with independent-particle optics (6 atoms, 75 k-points, 1 k-point for the optics, 14 empty bands): 23 s on 4 vCPUs (Intel Xeon).", "Together these used 14 vCPU-minutes."]}}